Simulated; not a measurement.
{"material": "amorphous SiO₂/largely crystalline HfO₂ with an oxide layer of 75% Sn and 25% Ti", "family": "dipole layers between amorphous silica and largely crystalline hafnia", "design": {"dopant": "Ti", "codopant": "Sn", "share": 75}, "added_cations_1e14_per_cm2": {"Sn": 5.44, "Ti": 1.81}, "method": "Learned potentials made this structure. NEP89 quenched the two films, and PET-MAD relaxed them, and then, with every mass set to 25 u, melted the middle of the stack at 5000 K, held it at 3200 K for 4.5 ps, cooled it to 1400 K in 9 ps and then to 100 K, and relaxed it. r²SCAN at 500 eV (PAW, Γ point, dipole correction) then relaxed it for up to 12 steps, towards 0.12 eV/Å. Atoms tagged 0 stayed where the potentials put them, and those tagged 2 moved as one body. The undoped stacks' and crystalline oxides' values were calculated beforehand in the DFT code, with the same PAW files. A threshold shift is the vacuum step of a blank, which is the same stack with a layer of HfO₂, less this stack's.", "check_against_measurements": "This method missed its check: for six elements, differences between mean shifts were 0.32 V off, where 0.25 was allowed and predicting no change gives 0.44. That supports a large change's direction, and not its size. The other quantities are unchecked. No measured shift was compared for Sn. Measured with Ti alone, in other stacks: about +0.25 V for 1 nm of its oxide (Maeng et al., Applied Physics Letters 96, 082905, 2010).", "limits": "There is no silicon channel, gate metal or fixed charge, and the layer was put at the interface by hand. The potentials have no explicit long-range electrostatics. PET-MAD's energies favour large dipoles more than r²SCAN's do, so it probably exaggerates differences between layers. The slab's free faces can set its gap. The melt's height is fixed by an assumed volume for each oxide, which the added thickness mostly repeats.", "note": "This is one small glass. Its step scatters from glass to glass by 0.6 to 1.2 V, depending on the layer, so only the mean of many is a prediction. A state's shares are as the DFT code divides it among the atoms, and another division would give other shares.", "zero_of_the_shifts": "The blank only adds HfO₂ to HfO₂, which should shift nothing, yet its vacuum step lies 0.26 ± 0.05 V from that of the stack with no layer, for an unknown cause. So the zero of these shifts is unsure by about that much, and those from the blank were mostly more negative than the measured ones. This layer's mean shift is negative from the blank and positive from the stack with no layer, so the calculation doesn't show which way it moves a threshold.", "threshold_shift_of_all_cells_V": {"mean": -0.177, "standard_error": 0.064, "cells": 120, "mean_from_the_stack_with_no_layer": 0.059}, "r2SCAN": {"vacuum_step_hafnia_less_silica_eV": -0.547, "slab_gap_eV": 0.755, "highest_filled_state_shares": {"O": 0.95, "Si": 0.0, "Hf": 0.03, "Ti": 0.01, "Sn": 0.01}, "lowest_empty_state_shares": {"O": 0.51, "Si": 0.06, "Hf": 0.0, "Ti": 0.0, "Sn": 0.44}, "threshold_shift_V": -1.098, "largest_force_left_eV_per_angstrom": 0.801, "dopants": {"Sn": {"effective_coordination_number": 5.13, "oxygen_bond_angstrom": 2.053, "share_of_its_oxygens_on_Si": 0.46, "share_of_its_oxygens_on_Hf": 0.5}, "Ti": {"effective_coordination_number": 5.42, "oxygen_bond_angstrom": 1.948, "share_of_its_oxygens_on_Si": 0.0, "share_of_its_oxygens_on_Hf": 1.0}}, "Si_O_Si_bridges": 41, "oxygens_on_one_Si": 14, "O_O_bonds": 0}, "structure_from_the_learned_potentials": {"cell_angstrom": [10.5, 10.5, 29.0], "elements": "O Si Si O O Si Si O O Si O O Si O O O O O Si O O O O O O O O O Si O O Si O O O Si Si O O O Si O O O Si O O Si O O Si Si Si O Si O O O O Si O O Si Si Si O Si Si O O O O O O Hf O Hf Hf O O O O Hf Hf O Hf O O O O O O Hf Hf O O Hf Hf O O Hf O O Hf Hf O O O O Hf Hf O O Hf O O Hf O O O O O Hf O O Hf O Hf O Hf O O O O Hf O O O Hf O O O O Hf O O O O O O O O Ti O Sn O O O Sn Sn Sn Sn O O O Sn O Ti", "tags": "011101000001011010001111010101010000000011110111101000111001010111011001112211222121221112221211221122122221111211211122121212111222221211221121111111111111111111111111", "positions_angstrom": [[0.079, 10.281, 7.564], [5.501, 0.976, 14.013], [7.327, 6.424, 9.608], [1.088, 3.782, 9.752], [1.404, 2.57, 7.36], [7.255, 3.465, 8.949], [5.028, 10.358, 6.928], [2.867, 2.865, 5.25], [10.083, 4.404, 7.583], [9.795, 4.608, 5.972], [2.537, 8.238, 8.332], [8.832, 3.388, 9.335], [1.362, 2.436, 5.738], [7.908, 8.622, 12.626], [2.024, 2.086, 14.234], [9.0, 10.304, 5.404], [6.739, 9.724, 10.546], [5.268, 10.115, 8.507], [1.043, 3.939, 8.16], [8.203, 4.44, 5.621], [8.797, 9.04, 8.817], [8.931, 6.52, 9.404], [10.185, 2.922, 11.886], [2.298, 9.691, 10.74], [4.459, 1.349, 6.624], [8.254, 0.696, 12.187], [0.972, 0.906, 5.348], [4.659, 8.081, 10.317], [0.024, 10.211, 5.926], [0.871, 5.261, 12.003], [4.045, 9.175, 6.395], [3.09, 2.889, 13.333], [6.815, 3.069, 7.404], [0.403, 8.743, 5.405], [2.076, 5.134, 7.765], [9.358, 0.05, 8.616], [3.682, 5.298, 7.987], [0.218, 3.483, 5.211], [10.279, 6.094, 5.522], [7.656, 1.917, 5.285], [4.01, 6.608, 10.718], [9.186, 6.327, 12.894], [6.763, 1.932, 14.378], [2.382, 3.096, 11.88], [0.621, 7.326, 6.145], [4.138, 5.472, 9.54], [4.383, 1.906, 13.309], [5.8, 8.918, 9.523], [6.603, 7.664, 8.837], [2.228, 7.192, 5.934], [7.765, 7.004, 12.612], [4.264, 2.882, 6.096], [7.805, 0.562, 6.15], [8.265, 0.832, 7.695], [7.2, 9.99, 12.07], [6.735, 2.476, 10.15], [6.79, 5.032, 9.033], [6.435, 10.212, 6.145], [4.238, 3.925, 7.353], [0.316, 6.337, 13.088], [4.31, 6.599, 7.233], [0.872, 7.835, 12.902], [3.308, 7.849, 6.943], [0.976, 3.768, 11.383], [2.043, 8.358, 9.887], [9.81, 0.749, 9.948], [7.058, 3.302, 5.833], [9.794, 7.788, 8.98], [2.449, 6.997, 10.648], [5.545, 3.432, 5.216], [0.199, 7.421, 7.729], [5.698, 4.772, 15.474], [9.323, 7.236, 19.977], [1.587, 3.884, 16.578], [3.87, 3.832, 22.263], [10.488, 3.835, 23.737], [8.008, 7.582, 18.161], [2.768, 7.358, 18.568], [5.285, 5.587, 21.78], [2.755, 5.582, 21.975], [2.43, 0.331, 23.786], [9.042, 6.758, 16.464], [6.533, 2.082, 23.363], [0.211, 5.649, 19.671], [8.007, 5.583, 21.975], [6.534, 9.081, 23.363], [3.396, 4.308, 14.019], [4.244, 7.48, 15.034], [9.976, 1.721, 15.377], [7.679, 7.331, 23.787], [5.238, 3.835, 23.735], [5.282, 2.085, 21.778], [1.29, 1.889, 15.98], [1.284, 9.08, 23.365], [6.925, 2.414, 17.952], [1.411, 3.959, 19.735], [1.284, 5.581, 23.366], [3.871, 7.333, 22.264], [1.801, 9.118, 18.335], [4.015, 2.173, 18.137], [1.284, 2.082, 23.363], [10.488, 0.335, 23.737], [9.324, 3.805, 20.218], [9.121, 3.832, 22.263], [9.12, 7.334, 22.263], [10.488, 7.337, 23.739], [0.033, 2.086, 21.78], [1.259, 6.2, 17.834], [9.377, 0.378, 20.16], [8.087, 0.387, 18.429], [5.539, 5.563, 19.604], [2.756, 9.081, 21.975], [4.27, 8.729, 17.906], [8.107, 2.117, 15.764], [7.68, 0.331, 23.786], [5.081, 0.07, 15.308], [5.191, 8.772, 16.109], [4.164, 3.841, 20.123], [2.429, 7.329, 23.788], [2.756, 2.084, 21.974], [9.644, 4.878, 18.146], [8.006, 9.083, 21.975], [5.449, 9.129, 19.638], [2.43, 3.832, 23.789], [9.352, 9.17, 18.246], [9.12, 0.333, 22.262], [4.056, 0.239, 19.93], [5.461, 2.169, 19.568], [6.79, 9.256, 18.134], [3.869, 0.333, 22.262], [5.238, 0.337, 23.736], [0.035, 5.587, 21.781], [8.006, 2.084, 21.973], [5.237, 7.336, 23.739], [0.275, 9.116, 19.684], [0.034, 9.086, 21.779], [9.307, 2.164, 18.211], [0.668, 5.782, 14.574], [6.535, 5.581, 23.365], [5.285, 9.086, 21.78], [4.117, 7.37, 20.143], [2.448, 0.343, 16.613], [7.68, 3.831, 23.788], [0.194, 2.124, 19.684], [4.5, 6.1, 12.132], [0.386, 8.278, 10.067], [6.578, 0.474, 19.849], [3.944, 5.553, 18.215], [7.102, 6.536, 11.211], [1.415, 7.32, 20.085], [6.586, 7.331, 19.709], [6.813, 6.476, 13.835], [8.092, 3.803, 18.67], [7.118, 5.411, 18.097], [7.372, 5.734, 15.745], [8.684, 4.17, 15.844], [6.692, 3.848, 19.988], [7.915, 0.347, 16.49], [0.038, 5.316, 16.35], [4.686, 5.777, 14.069], [2.827, 3.822, 18.291], [0.717, 9.732, 12.102], [6.681, 7.503, 16.472], [5.899, 10.313, 12.947], [1.344, 0.393, 19.908], [8.68, 2.126, 10.884], [1.534, 1.988, 18.149], [2.64, 0.435, 18.397]]}, "structure_after_r2SCAN": {"cell_angstrom": [10.5, 10.5, 29.0], "elements": "O Si Si O O Si Si O O Si O O Si O O O O O Si O O O O O O O O O Si O O Si O O O Si Si O O O Si O O O Si O O Si O O Si Si Si O Si O O O O Si O O Si Si Si O Si Si O O O O O O Hf O Hf Hf O O O O Hf Hf O Hf O O O O O O Hf Hf O O Hf Hf O O Hf O O Hf Hf O O O O Hf Hf O O Hf O O Hf O O O O O Hf O O Hf O Hf O Hf O O O O Hf O O O Hf O O O O Hf O O O O O O O O Ti O Sn O O O Sn Sn Sn Sn O O O Sn O Ti", "tags": "011101000001011010001111010101010000000011110111101000111001010111011001112211222121221112221211221122122221111211211122121212111222221211221121111111111111111111111111", "positions_angstrom": [[0.079, 10.281, 7.564], [5.465, 1.26, 13.875], [7.189, 6.367, 9.586], [0.966, 3.88, 9.759], [1.404, 2.57, 7.36], [7.292, 3.355, 8.953], [5.028, 10.358, 6.928], [2.867, 2.865, 5.25], [10.083, 4.404, 7.583], [9.795, 4.608, 5.972], [2.537, 8.238, 8.332], [8.87, 3.122, 9.248], [1.362, 2.436, 5.738], [7.593, 8.493, 12.733], [1.984, 2.107, 14.154], [9.0, 10.304, 5.404], [6.795, 9.63, 10.506], [5.268, 10.115, 8.507], [1.043, 3.939, 8.16], [8.203, 4.44, 5.621], [8.747, 9.048, 8.788], [8.799, 6.512, 9.383], [10.094, 3.001, 11.918], [1.934, 9.778, 10.741], [4.459, 1.349, 6.624], [8.695, 0.227, 12.05], [0.972, 0.906, 5.348], [4.557, 8.16, 10.313], [0.024, 10.211, 5.926], [0.636, 5.439, 11.998], [4.045, 9.175, 6.395], [2.962, 3.049, 13.304], [6.815, 3.069, 7.404], [0.403, 8.743, 5.405], [2.076, 5.134, 7.765], [9.358, 0.05, 8.616], [3.682, 5.298, 7.987], [0.218, 3.483, 5.211], [10.279, 6.094, 5.522], [7.656, 1.917, 5.285], [3.905, 6.672, 10.73], [8.818, 6.176, 12.751], [6.773, 2.164, 14.193], [2.249, 3.274, 11.848], [0.621, 7.326, 6.145], [4.082, 5.545, 9.55], [4.372, 2.248, 13.186], [5.757, 8.896, 9.503], [6.492, 7.611, 8.787], [2.228, 7.192, 5.934], [7.395, 6.881, 12.623], [4.264, 2.882, 6.096], [7.805, 0.562, 6.15], [8.265, 0.832, 7.695], [7.185, 9.893, 12.048], [6.785, 2.414, 10.257], [6.797, 4.905, 9.092], [6.435, 10.212, 6.145], [4.238, 3.925, 7.353], [-0.104, 6.478, 13.031], [4.31, 6.599, 7.233], [0.118, 8.142, 12.738], [3.308, 7.849, 6.943], [0.855, 3.936, 11.389], [1.956, 8.405, 9.853], [9.938, 0.626, 9.994], [7.058, 3.302, 5.833], [9.674, 7.734, 8.883], [2.34, 7.094, 10.673], [5.545, 3.432, 5.216], [0.199, 7.421, 7.729], [5.148, 4.942, 15.557], [8.536, 7.422, 19.856], [1.029, 4.082, 16.475], [3.027, 4.068, 22.178], [9.646, 4.071, 23.652], [7.288, 7.848, 18.067], [2.028, 7.6, 18.49], [4.443, 5.823, 21.695], [1.913, 5.818, 21.89], [1.587, 0.567, 23.701], [8.458, 6.963, 16.418], [5.691, 2.317, 23.278], [-0.562, 5.868, 19.599], [7.164, 5.818, 21.89], [5.692, 9.316, 23.279], [2.992, 4.5, 13.996], [3.822, 7.787, 14.828], [9.818, 1.742, 15.148], [6.836, 7.566, 23.702], [4.396, 4.071, 23.65], [4.44, 2.321, 21.693], [1.077, 2.056, 15.858], [0.442, 9.315, 23.28], [6.18, 2.55, 18.104], [0.619, 4.134, 19.638], [0.442, 5.817, 23.281], [3.029, 7.568, 22.18], [1.014, 9.353, 18.25], [3.282, 2.454, 18.088], [0.442, 2.317, 23.278], [9.646, 0.571, 23.652], [8.523, 3.982, 20.125], [8.279, 4.068, 22.178], [8.278, 7.569, 22.179], [9.645, 7.572, 23.654], [-0.809, 2.322, 21.695], [0.577, 6.37, 17.777], [8.551, 0.685, 20.032], [7.277, 0.657, 18.344], [4.762, 5.826, 19.563], [1.914, 9.317, 21.89], [3.546, 8.888, 17.793], [8.056, 2.249, 15.703], [6.837, 0.566, 23.701], [4.895, 0.265, 15.02], [4.658, 9.074, 16.076], [3.357, 4.109, 20.05], [1.587, 7.565, 23.703], [1.913, 2.32, 21.889], [8.952, 5.043, 18.05], [7.164, 9.318, 21.89], [4.672, 9.352, 19.541], [1.588, 4.067, 23.704], [8.568, 9.404, 18.208], [8.278, 0.569, 22.177], [3.234, 0.446, 19.842], [4.698, 2.401, 19.548], [5.983, 9.535, 17.926], [3.027, 0.568, 22.178], [4.395, 0.572, 23.651], [-0.807, 5.822, 21.696], [7.164, 2.319, 21.888], [4.395, 7.571, 23.654], [-0.502, 9.336, 19.619], [-0.808, 9.321, 21.694], [8.59, 2.432, 17.97], [0.255, 6.195, 14.567], [5.692, 5.817, 23.28], [4.442, 9.321, 21.696], [3.336, 7.605, 20.066], [2.069, 0.485, 16.583], [6.838, 4.067, 23.703], [-0.574, 2.318, 19.564], [4.308, 6.175, 12.158], [0.252, 8.241, 10.0], [5.752, 0.628, 19.803], [3.233, 5.808, 18.136], [6.824, 6.537, 11.145], [0.631, 7.548, 19.986], [5.823, 7.597, 19.561], [6.445, 6.386, 13.81], [7.333, 4.018, 18.634], [6.453, 5.622, 18.0], [6.848, 5.845, 15.813], [8.292, 4.38, 15.612], [5.88, 4.139, 19.935], [7.424, 0.596, 16.393], [-0.538, 5.525, 16.283], [4.251, 5.981, 14.13], [2.11, 4.083, 18.273], [0.065, 9.685, 11.544], [6.075, 7.701, 16.325], [6.008, 10.729, 12.703], [0.548, 0.605, 19.892], [8.683, 2.102, 10.936], [0.777, 2.099, 18.014], [1.895, 0.601, 18.396]]}, "run_times": ["melt and quench of 2 cells with the learned potential PET-MAD, 64 runs (168 atoms): 2,033 to 5,583 s each on 4 vCPUs (AMD EPYC, Intel Xeon).", "r²SCAN relaxation, 127 runs (168 atoms): 109 to 1,089 s each on 16 vCPUs (AMD EPYC, Intel Xeon).", "HSE06 single point, 3 runs (168 atoms): 490 to 1,494 s each on 16 vCPUs (AMD EPYC, Intel Xeon)."]}